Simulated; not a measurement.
{"molecule": "CoCp(thf)", "what": "The cross section and rate for the ionisation of (cyclopentadienyl)(tetrahydrofuran)cobalt by electrons, with its polarisability, in the gas", "formula": "C9H13CoO", "ligands": {"Cp": "cyclopentadienyl", "thf": "tetrahydrofuran"}, "about": "Each species is calculated as one molecule in vacuum, in its lowest form found. Molecules are chosen to fill series, and some have never been made.", "series": ["The ions of MCp(thf), in the gas", "The ions of CoCpL (L neutral), in the gas"], "method": {"structure": "The lowest form found of the neutral, a triplet, from starts that the learned potential OrbMol-v2 proposed. It was relaxed in ωB97X-D3(BJ), in PySCF.", "cross_section": "The binary-encounter-Bethe (BEB) model of Kim and Rudd (Phys. Rev. A 50, 3954), a formula with no fitted constant, on the binding and kinetic energies of Hartree–Fock orbitals from PySCF 2.15.1. Those are in def2-TZVP. The level with the largest share (40%) of the orbital that ωB97X-D3(BJ)'s ion lacks is moved to ωB97M-V's vertical ionisation energy, as is any that lies above that, and the others keep Hartree–Fock's energies, which are often too deep. The rates depend strongly on those levels, so they're rougher than the peak. It's the total over all the ions that a collision gives, but leaves out excitation followed by autoionisation. Orbitals of like energies are listed together. Atoms beyond Ne have that basis uncontracted, and SBKJC core potentials, after Huo and Kim (Chem. Phys. Lett. 319, 576). Ionisation from those cores is left out.", "on_G₀W₀'s_levels": "The same sum, on ωB97X-D3(BJ)'s orbitals in that basis, with their binding energies from PySCF's G₀W₀ (density-fitted, by analytic continuation), and with no level moved. Each estimates a band of the photoelectron spectrum, without spin–orbit coupling, though beyond about 20 eV a real band often breaks up into satellites. Levels that DFT puts deeper than 40 eV only keep DFT's energies, and are marked so. A level's make-up is Löwdin's, in the free atoms' orbitals. Each spin has levels of its own, which only roughly stand for the ion's multiplets.", "dipole_and_polarisability": "ωB97M-V without its VV10 term, in PySCF, with all electrons in x2c-TZVPPall and diffuse functions. The polarisability is the electronic part alone, from the dipole in small static fields."}, "checks_against_measurements": ["On 1 measured peak cross section of a transition metal's compound, BEB on Hartree–Fock's levels is off by 0.30 Å² (2.0%), but that is too few to judge. BEB on G₀W₀'s levels is off by 9.7%.", "The rates, and the cross sections away from the peak, aren't checked.", "On 23 measured first photoelectron bands of transition metals' compounds (mostly closed shells), G₀W₀ is off by a mean of 0.25 eV (2.6%) and at most 0.7 eV, which passes the limit of 5% that was set beforehand. Their deeper levels aren't checked.", "On 16 measured polarisabilities (of hydrides, halides, three metallocenes and OsO4), ωB97M-V is off by a mean of 0.31 Å³ (3.6%), which passes the limit of 6% that was set beforehand, as do its trends. It had no case like this one, so this counts as unchecked."], "vertical_ionisation_energy_eV": {"ωB97M-V": 5.56, "PBE0-D3(BJ)": 5.48, "r²SCAN-D4": 5.66, "B2GP-PLYP-D3(BJ)": 5.93}, "Hartree–Fock_orbitals_[binding_eV,kinetic_eV,electrons]": [[6.8, 47.0, 1], [7.0, 49.3, 1], [7.4, 74.3, 2], [8.7, 146.9, 1, "moved to the ionisation energy"], [8.8, 141.0, 1], [9.3, 171.6, 1], [11.1, 189.9, 3], [12.0, 115.3, 1], [12.5, 51.0, 1], [12.5, 141.0, 1], [13.0, 82.7, 1], [13.2, 37.6, 4], [13.2, 44.5, 1], [13.4, 27.3, 1], [13.6, 30.5, 2], [13.9, 36.6, 4], [14.2, 39.2, 1], [14.3, 35.1, 1], [14.4, 63.6, 1], [14.6, 84.5, 1], [15.0, 47.4, 1], [15.2, 59.9, 1], [16.2, 39.9, 2], [16.8, 27.4, 2], [17.1, 43.4, 2], [18.2, 28.0, 2], [19.0, 35.8, 4], [19.5, 34.2, 4], [22.8, 37.3, 2], [22.9, 41.2, 2], [25.0, 41.4, 4], [27.8, 39.8, 2], [29.6, 40.6, 2], [30.6, 38.2, 2], [38.4, 66.2, 2], [73.1, 112.9, 3], [79.9, 114.7, 3], [116.5, 59.7, 1], [122.3, 60.2, 1], [305.6, 435.9, 18], [560.6, 794.4, 2]], "BEB_cross_section_Å²": {"8 eV": 0.519, "10 eV": 1.48, "12 eV": 2.4, "15 eV": 4.39, "20 eV": 9.03, "30 eV": 16.7, "50 eV": 23.8, "70 eV": 25.8, "100 eV": 25.7, "200 eV": 21.4, "500 eV": 13.1, "1000 eV": 8.14}, "its_peak": {"eV": 82, "Å²": 26.0}, "BEB_rate_coefficient_for_Maxwellian_electrons_m³_per_s": {"kT = 2 eV": {"value": 1.7e-15, "with_the_methods'_highest_and_lowest_ionisation_energies": [1.6e-15, 1.7e-15]}, "kT = 3 eV": {"value": 8.2e-15, "with_the_methods'_highest_and_lowest_ionisation_energies": [7.9e-15, 8.3e-15]}, "kT = 5 eV": {"value": 3.9e-14, "with_the_methods'_highest_and_lowest_ionisation_energies": [3.8e-14, 3.9e-14]}, "kT = 10 eV": {"value": 1.8e-13, "with_the_methods'_highest_and_lowest_ionisation_energies": [1.8e-13, 1.8e-13]}}, "on_G₀W₀'s_levels": {"G₀W₀_levels_[binding_eV,kinetic_eV,electrons,make-up]": [[5.5, 174.5, 2, "87% Co 3d"], [6.3, 181.7, 1, "86% Co 3d"], [6.4, 87.9, 2, "70% C 2p, 26% Co 3d"], [7.1, 194.9, 2, "94% Co 3d"], [7.5, 191.0, 1, "88% Co 3d"], [7.9, 48.9, 2, "84% C 2p"], [9.0, 132.5, 1, "54% Co 3d, 33% C 2p"], [9.1, 145.9, 1, "63% Co 3d, 31% C 2p"], [11.2, 55.1, 1, "59% O 2p, 23% H 1s"], [11.2, 65.1, 1, "49% O 2p, 22% H 1s"], [12.0, 37.5, 4, "78% C 2p"], [12.5, 33.4, 3, "75% C 2p"], [12.6, 40.9, 1, "70% C 2p"], [12.8, 37.0, 2, "74% C 2p"], [12.8, 45.4, 1, "64% C 2p, 25% H 1s"], [12.9, 30.7, 2, "56% C 2p, 40% H 1s"], [13.0, 40.1, 1, "78% C 2p"], [13.4, 36.1, 2, "74% C 2p, 22% H 1s"], [13.8, 48.1, 2, "44% C 2p, 34% O 2p"], [15.1, 37.7, 2, "48% C 2p, 27% H 1s"], [15.8, 28.4, 2, "64% C 2p, 30% H 1s"], [15.9, 43.7, 2, "42% C 2p, 33% O 2p"], [16.5, 27.6, 2, "56% C 2p, 30% H 1s"], [16.9, 36.5, 4, "48% C 2p, 25% C 2s"], [17.9, 32.9, 4, "51% C 2p, 22% O 2p"], [20.6, 38.8, 2, "31% C 2p, 29% C 2s"], [20.6, 42.0, 2, "33% C 2s, 28% C 2p"], [21.3, 42.1, 4, "55% C 2s, 29% C 2p"], [24.6, 41.3, 2, "53% C 2s, 21% H 1s"], [25.8, 40.5, 4, "58% C 2s, 22% C 2p"], [32.8, 66.1, 2, "58% O 2s"], [64.5, 113.2, 3, "100% Co 3p", "DFT's"], [67.4, 114.4, 3, "100% Co 3p", "DFT's"], [102.6, 59.7, 1, "98% Co 3s", "DFT's"], [105.3, 60.1, 1, "98% Co 3s", "DFT's"], [279.7, 435.5, 18, "99% C 1s", "DFT's"], [524.4, 793.8, 2, "100% O 1s", "DFT's"]], "BEB_cross_section_Å²": {"8 eV": 0.775, "10 eV": 2.05, "12 eV": 3.29, "15 eV": 6.38, "20 eV": 12.3, "30 eV": 21.3, "50 eV": 29.0, "70 eV": 30.9, "100 eV": 30.6, "200 eV": 25.2, "500 eV": 15.4, "1000 eV": 9.53}, "its_peak": {"eV": 78, "Å²": 31.1}, "BEB_rate_coefficient_for_Maxwellian_electrons_m³_per_s": {"kT = 2 eV": 2.5e-15, "kT = 3 eV": 1.2e-14, "kT = 5 eV": 5.3e-14, "kT = 10 eV": 2.3e-13}, "agreement": "Its first level, at 5.53 eV, is 1% below ωB97M-V's vertical ionisation energy. Its peak is 19% above that on Hartree–Fock's levels, and its rate at kT = 3 eV is 42% above theirs."}, "in_ωB97M-V": {"dipole_moment_D": 6.68, "mean_polarisability_Å³": 19.5}, "atoms_in_ωB97X-D3(BJ)_Å": "Co 0.000 0.000 0.000; C 0.334 -1.938 -0.843; C 0.422 -0.925 -1.851; C -0.848 -0.276 -1.933; C -1.721 -0.886 -0.981; C -0.989 -1.910 -0.310; H 1.123 -2.638 -0.564; H 1.289 -0.718 -2.480; H -1.113 0.524 -2.626; H -2.770 -0.633 -0.817; H -1.378 -2.571 0.466; C -0.933 1.185 3.951; C 0.519 0.706 4.032; C 1.055 1.065 2.651; O -0.086 0.972 1.765; C -1.309 0.812 2.524; H -1.590 0.707 4.692; H -0.989 2.276 4.095; H 0.554 -0.385 4.183; H 1.094 1.183 4.839; H 1.434 2.100 2.609; H 1.835 0.382 2.285; H -1.631 -0.237 2.434; H -2.070 1.459 2.066", "run_times": ["ωB97X-D3(BJ) relaxations of a neutral species, with its vibrations, and its single points in four functionals and with spin–orbit coupling, and its ions at that structure, its Hartree–Fock orbitals and its dipole in small fields, in PySCF (24 atoms): 3,323 s on 16 vCPUs (AMD EPYC).", "ωB97X-D3(BJ) single points of a neutral and its cation, with the neutral's Hartree–Fock orbitals and G0W0 levels, in PySCF (24 atoms): 994 s on 16 vCPUs (AMD EPYC)."]}